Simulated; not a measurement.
{"formula": "AmMo(PO4)2", "space_group": "C2/m", "property": "magnetic ground state among collinear orders", "method": {"name": "r²SCAN+U (U = 2.7 eV on Mo)", "program": "dft", "known_error": "On oxides and halides with a U in our tests, it told rightly whether a magnet has a net moment or is an antiferromagnet in 158 of 184, missed measured ordered moments by 0.3 μB on average, and gave an order to 10 of 11 that really have none."}, "notes": ["The moments are spins alone, and a site's is that within a sphere whose radius is about 0.4 of its atom's shortest bond. That holds only a third to three quarters of a 4d or 5d ion's spin.", "The values with spin–orbit coupling rest on a further run, with no atom moved and the spins started along c. All the others leave it out.", "Nearly all the compounds of Am from which the hull is built are copies of like elements' compounds, so a missing competing phase is likelier than usual.", "A partly filled 5f shell has several states in r²SCAN, and a calculation can end in one that is up to 0.1 eV per atom above the lowest, with another gap and another ranking of the magnetic orders. In our tests against measurement, r²SCAN bound trivalent americium too weakly, by about 0.8 eV for each Am atom, and tetravalent by 0.4. So it can make americium divalent where it really isn't.", "The moments on americium are the spins alone, without the orbital moment. In trivalent americium, the usual kind, the orbital moment cancels the spin, so americium may really have no moment.", "r²SCAN puts the filled 5f levels of americium too high and the empty ones too low, so the real gap may be much wider than r²SCAN's, as it was by 1.5 to 2 eV in our tests of three dioxides."], "caution": "Some of these results are doubtful; see the notes after them.", "structure": {"cell": {"a": 8.019, "b": 5.272, "c": 7.313, "beta": 92.31}, "sites": [["Am", "2a", 0, 0, 0], ["Mo", "2c", 0, 0, 0.5], ["P", "4i", 0.3698, 0, 0.7331], ["O", "4i", 0.2537, 0, 0.5665], ["O", "4i", 0.2934, 0, 0.9213], ["O", "8j", 0.0184, 0.2576, 0.2736]], "relaxed_in": "r²SCAN+U (U = 2.7 eV on Mo)", "starting_structure": "a guess, made by putting other elements into another crystal's structure, with its cell estimated from like compounds, by learned potentials and a fit to DFT's volumes"}, "values": {"magnetic_order": "antiferromagnetic", "kind_of_order_is_decided_in_this_method": true, "net_moment_μB_per_formula_unit": 0.0, "site_moments_μB": {"Am": [5.53, -5.53], "Mo": [1.73, -1.73]}, "with_spin_orbit": {"sizes_of_spin_moments_μB": {"Am": 5.36, "Mo": 1.73}}, "without_it_on_the_same_k_points": {"sizes_of_spin_moments_μB": {"Am": 5.53, "Mo": 1.73}}, "list_of_orders": [{"order": "the ground state's order (spins opposed in all of the Am–Mo pairs at 3.67 Å and half of the Am–Am pairs at 4.80 Å)", "energy_meV_per_magnetic_atom": -7.3}, {"order": "spins opposed in all of the Am–Mo pairs at 3.67 Å and all of the Am–Am pairs at 4.80 Å", "energy_meV_per_magnetic_atom": -6.8}, {"order": "Am opposed to Mo (spins opposed in all of the Am–Mo pairs at 3.67 Å and none of the Am–Am pairs at 4.80 Å)", "energy_meV_per_magnetic_atom": -4.6}, {"order": "parallel spins", "energy_meV_per_magnetic_atom": 0}]}, "ground_state": {"method": "r²SCAN+U", "program": "dft", "energy_above_hull_meV_per_atom": 30}, "notes_on_the_results": {"notes": ["By their coarse meshes of k-points, the list's energies can be several meV off.", "One compound that might be among its lowest competing phases, AmMo₅O₈ (structure by analogy, space group P2_1/c, with 56 atoms in its primitive cell), went uncalculated, so the energy above the hull may be too low.", "Spins are opposed in all of the Am–Mo pairs at 3.66 Å and in half of the Am–Am pairs at 4.80 Å.", "This is the lowest state found from nine collinear starts. The list's distances and energies, per Am or Mo atom, are from rougher runs with fewer k-points, on the structure relaxed from parallel spins. With the two compared states relaxed and with the full k-points, this state lies 9.8 meV per Am or Mo atom below parallel spins. The list leaves out further states, from −3.4 up.", "In its magnetic order, a distortion strains the crystal by up to 1.9% and shifts atoms by up to 0.05 Å, which is averaged out in the structure that is given. Before that averaging, Am has 6 O (2 at 2.40 and 4 at 2.44 Å)."]}}